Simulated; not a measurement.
{"formula": "Y3TaO7", "space_group": "P-1", "property": "band gap under pressure", "method": {"name": "r²SCAN, from cells of slightly less and more volume with the shape and atoms relaxed, at 0 K", "program": "dft", "known_error": "In our tests of r²SCAN on nine mostly stiff crystals without moments, the gap's dE/d ln V was on average 1.0 eV from the measured one and its dE/dP 7 meV per GPa, though a soft crystal's error per GPa can be many times that."}, "notes": ["The slopes leave out spin–orbit coupling, which can change them.", "The remaining notes are on the crystal's structure and ground state.", "In a wide-gap oxide of Ti, V, Nb, Ta, Mo or W, the gap in r²SCAN is typically 0 to 15% below the measured edge of absorption, by our tests."], "caution": "Some of these results are doubtful; see the notes after them.", "values": {"gap_slope_with_pressure_meV_per_GPa": -4.6, "gap_slope_with_log_volume_eV": 0.75, "least_direct_gap_slope_with_log_volume_eV": 0.51, "hydrostatic_bulk_modulus_GPa": 163}, "structure": {"cell": {"a": 6.335, "b": 6.447, "c": 7.539, "alpha": 73.19, "beta": 89.79, "gamma": 82.39}, "sites": [["Y", "2i", 0.2633, 0.4634, 0.3838], ["Y", "2i", 0.2643, 0.4576, 0.8904], ["Y", "2i", 0.4555, 0.9927, 0.75], ["Ta", "1a", 0, 0, 0], ["Ta", "1b", 0, 0, 0.5], ["O", "2i", 0.0751, 0.6689, 0.1045], ["O", "2i", 0.079, 0.6768, 0.5542], ["O", "2i", 0.0863, 0.9599, 0.7607], ["O", "2i", 0.2906, 0.068, 0.0174], ["O", "2i", 0.2911, 0.0704, 0.4492], ["O", "2i", 0.443, 0.3474, 0.6647], ["O", "2i", 0.4602, 0.3612, 0.1595]], "relaxed_in": "r²SCAN", "starting_structure": "a guess, made by putting other elements into another crystal's structure, and relaxing or resizing it with learned potentials"}, "ground_state": {"method": "r²SCAN", "program": "dft", "energy_above_hull_meV_per_atom": 0, "band_gap_eV": 4.14, "band_gap_with_spin_orbit_eV": 4.09, "magnetic_order": "none"}, "notes_on_the_results": {"notes": ["With 2% less and more volume (steps of 0.02 in ln V), and the shape and atoms relaxed, the pressure changes by +3.41 and −3.13 GPa, which is a bulk modulus of 163 GPa. Each 1% of volume changes a by 0.27%, b by 0.39% and c by 0.29%, and the angles too.", "The r²SCAN gap changes by −12 meV when squeezed and by +18 meV when stretched, so dE/d ln V is 0.75 eV and dE/dP is −4.6 meV per GPa.", "The least direct gap changes by −7 meV when squeezed and by +13 meV when stretched, so its dE/d ln V is 0.51 eV and its dE/dP is −3.1 meV per GPa. The two sides differ, so that slope is rough.", "A slope of under 1 eV in the volume is within the method's error, so even its sign is unsure."]}, "run_times": {"this_property": ["r²SCAN relaxation in a fixed cell, 9 runs (22 atoms, 144 k-points): from 25 s (3 steps) to 46 s (5 steps) on 16 vCPUs (AMD EPYC), summing to 5.2 min.", "r²SCAN single point with band energies, 3 runs (22 atoms, 36 k-points, bands at 83 k-points): 10 to 17 s each on 16 vCPUs (AMD EPYC), summing to 43 s.", "Together these used 95 vCPU-minutes."]}}